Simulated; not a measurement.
{"formula": "BaAl2Si2", "space_group": "I4/mmm", "property": "Bader charges", "method": {"name": "r²SCAN, with Bader's analysis of the density", "program": "our DFT code", "known_error": "In our tests on over 100 crystals, our DFT code's and VASP's mean charges of an element differed by 0.01 e in the median, and by about 0.3 e at most, in perchlorates, where our DFT code's match a calculation with all the electrons."}, "notes": ["A Bader charge is not an oxidation state: in a salt it's usually smaller, and in an alloy it also counts how the atoms share the space.", "Our own script averages the atoms' charges, and gives any maximum of the density on a bond between two like atoms of a non-metal or metalloid to those atoms.", "Electrons between the atoms, as in an electride, count as an atom's unless the density has a maximum there.", "The remaining notes are on the crystal's structure and ground state.", "A real form can lie above another if it is made at high pressure or temperature. DFT can also misrank two forms, as r²SCAN puts rutile above anatase, and hcp Co above bcc."], "structure": {"cell": {"a": 4.15, "c": 13.359}, "sites": [["Ba", "2a", 0, 0, 0], ["Al", "4d", 0, 0.5, 0.25], ["Si", "4e", 0, 0, 0.3596]], "relaxed_in": "r²SCAN", "starting_structure": "a calculated one from the Materials Project"}, "values": {"mean_charges_e": {"Ba": 1.31, "Al": 1.78, "Si": -2.44}, "mean_basin_volumes_Å3": {"Ba": 27.4, "Al": 8.4, "Si": 35.4}}, "ground_state": {"method": "r²SCAN", "program": "our DFT code", "energy_above_hull_meV_per_atom": 12, "magnetic_order": "none"}, "notes_on_the_results": {"notes": ["The remaining notes are on the crystal's structure and ground state.", "The crystal lies 12 meV per atom above another structure of this formula, a measured one (COD 4308097) in space group Pnma."]}, "run_times": {"this_property": ["Our DFT code, r²SCAN single point with Bader charges (5 atoms, 800 k-points): 9 s on 4 vCPUs (AMD EPYC)."]}}